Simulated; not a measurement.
{"formula": "Ca2Ag4Al3", "space_group": "Cmce", "property": "orbital make-up of the electronic states", "method": {"name": "r²SCAN, with Löwdin's projections of the states", "program": "our DFT code", "known_error": "In our tests on 61 crystals, our DFT code and VASP agreed within 0.05 eV on a centre and 1 point on a share nine times in ten, but another choice of orbitals often changes a share by 10 to 60% of itself, and typically moves a centre by 0.1 eV, or by 0.3 for an early metal's d and 0.7 for a metal's p."}, "notes": ["Our DFT code projects the states on free atoms' orbitals, made orthogonal by Löwdin's method, and our own script averages over energy, so counts and shares are approximate.", "A shell's centre is the mean energy of the middle 80% of its filled states, over all its element's atoms, and its marks are the means around their 10% and 90% points. Its count includes its share of the bonds, so a formally empty shell has one too.", "Energies are from the Fermi level, and states are counted down to −12 eV, or −17 for Al 3p. A shell may have gaps between its marks, so its centre is a mean and needn't be a level. Weight in a distant band can pull a mark far out, and the centre too.", "Densities of states are of both spins, and are converged to about 5%, except beside narrow peaks and in dips. Those at the Fermi level are averaged over about 0.1 eV, so beside a steep edge they take in its tail.", "The rest of the states lies in shells that aren't named, such as most elements' outer s, or in no orbital, as between the atoms. Most metals' empty p shells aren't projected on, so their neighbours' counts and shares take in part of that weight.", "The empty d shell of Ca is projected on for the shares, and not for the counts.", "The d shell of Ca is wide enough to take in part of the neighbours' states, so its weight at the Fermi level can be too high."], "structure": {"cell": {"a": 5.726, "b": 16.103, "c": 7.859}, "sites": [["Ca", "8f", 0, 0.1021, 0.4], ["Ag", "8e", 0.25, 0.4315, 0.25], ["Ag", "8f", 0, 0.1779, 0.0151], ["Al", "4a", 0, 0, 0], ["Al", "8e", 0.25, 0.2643, 0.25]], "relaxed_in": "r²SCAN", "starting_structure": "a calculated one from the Alexandria database"}, "values": {"filled_shells": {"Ag 4d": {"electrons_per_atom": 9.8, "centre_eV": -5.49, "lower_mark_eV": -6.3, "upper_mark_eV": -4.6}, "Al 3p": {"electrons_per_atom": 2.8, "centre_eV": -2.73, "lower_mark_eV": -6.3, "upper_mark_eV": -0.4}}, "states_at_the_fermi_level_per_eV_per_atom": 0.36, "mean_states_per_eV_per_atom_in_ranges_from_the_fermi_level": {"−1.5 to 0 eV": 0.39, "−0.3 to 0 eV": 0.4, "0 to 0.3 eV": 0.38, "0 to 1.5 eV": 0.4}, "shares_at_the_fermi_level_percent": {"Al 3p": 44, "Ca 3d": 24, "Ag 4d": 6, "the rest": 26}, "states_at_the_fermi_level_per_eV_per_atom_of_its_element": {"Ca 3d": 0.38, "Ag 4d": 0.05, "Al 3p": 0.46}}, "ground_state": {"method": "r²SCAN", "program": "our DFT code", "energy_above_hull_meV_per_atom": 38, "magnetic_order": "none"}, "notes_on_the_results": {"notes": ["Within 1.5 eV of the Fermi level the density of states, per eV and atom and averaged over about 0.1 eV, is highest (0.44) at +0.70 eV. Within 1.5 eV of the Fermi level it is lowest (0.34) at the lower end of that range."]}, "run_times": {"this_property": ["Our DFT code, r²SCAN single point with density of states, 2 runs (18 atoms, 245 k-points, 1,296-point k-mesh for the density of states): 63 to 67 s each on 16 vCPUs (AMD EPYC).", "Of these, the runs added for the analysis of the shells (methods run: r²SCAN) used 17 vCPU-minutes.", "Of these, the runs added for the analysis of the Fermi level (methods run: r²SCAN) used 18 vCPU-minutes.", "A calculation may also rest on runs that weren't added for it."]}}